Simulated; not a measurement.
{"formula": "Mn3Co", "space_group": "P4/mmm", "property": "magnetic moments under pressure", "method": {"name": "r²SCAN, from cells of slightly less and more volume with the shape and atoms relaxed, at 0 K", "program": "dft", "known_error": "In our tests of r²SCAN on three strongly magnetic metals, the net moment's fall with pressure was within 12% of the measured one in two of them, but three times too small in YFe₂, and in 29 crystals whose d ln m/d ln V was 1 or more, another meta-GGA found no magnetic order in half, and typically differed by a factor of two in the rest."}, "notes": ["r²SCAN can give V, Cr or Mn moments that are too large, or that the real metal lacks, and may then make it far too soft. In one test, on ten metals in which a third or more of the atoms were of those elements and had at least 1 μB, three bulk moduli were 24 to 43% below the measured ones, and the rest within 18%.", "The remaining notes are on the crystal's structure and ground state.", "r²SCAN puts the magnetic metals Cr, Fe and Co too low in energy beside many of their compounds, so one that has been made can seem unstable, most of all where that element is among its competing phases.", "r²SCAN can give a metal moments that are too large, or that the real one lacks, and can choose the wrong order.", "r²SCAN's large moments on Mn made several metals' volumes over 5% too large in our tests."], "caution": "The crystal's structure or ground state is in some doubt; see the notes after the results.", "structure": {"cell": {"a": 4.049, "c": 3.153}, "sites": [["Mn", "1a", 0, 0, 0], ["Mn", "2e", 0, 0.5, 0.5], ["Co", "1c", 0.5, 0.5, 0]], "relaxed_in": "r²SCAN", "starting_structure": "a calculated one from the Alexandria database"}, "values": {"log_moment_slope_with_log_volume": 0.75, "hydrostatic_bulk_modulus_GPa": 104}, "ground_state": {"method": "r²SCAN", "program": "dft", "energy_above_hull_meV_per_atom": 73, "magnetic_order": "ferrimagnetic"}, "notes_on_the_results": {"notes": ["With 2% less and more volume (steps of 0.02 in ln V), and the shape and atoms relaxed, in the same magnetic order, the pressure changes by +2.14 and −2.02 GPa, which is a bulk modulus of 104 GPa. Each 1% of volume changes a by 0.39% and c by 0.21%.", "The integral of the spin density's size, which is 3.16 μB per atom, changes by −1.54% when squeezed and by +1.46% when stretched, so d ln m/d ln V is 0.75. The net moment changes by −0.085 and +0.068 μB per formula unit.", "The remaining notes are on the crystal's structure and ground state.", "The crystal's relaxation moved far from the starting structure.", "The crystal's relaxation began in space group Pmm2 with 4 atoms in the primitive cell, and ended within 0.03 Å of the higher symmetry of space group P4/mmm.", "Another structure of this formula, one from the Materials Project in space group Cmcm, lies 9 meV per atom below the crystal."]}, "run_times": {"this_property": ["r²SCAN relaxation in a fixed cell, 7 runs (4 atoms, 4,056 k-points, spin-polarised, 1 step): 7 to 20 s each on 16 vCPUs, summing to 1.8 min."]}}